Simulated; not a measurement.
{"property": "core-level binding energies and their shifts (XPS)", "surface": "bare Al(111)", "species": "What this step leaves on the surface.", "step": "Dissociative adsorption, on bare Al(111): SiH₃(NiPr₂) dissociates at its bond to NiPr₂", "equation": "SiH₃(NiPr₂) → SiH₃* + NiPr₂*", "notation": "A star marks what is bound to the surface. NiPr₂ is diisopropylamido.", "molecules": ["SiH₃(NiPr₂), (diisopropylamino)silane (DIPAS)"], "structure_from": "r²SCAN+rVV10 in our DFT code relaxed it, after a search with a learned potential. In that functional the step's energy is -0.34 eV, where a negative one is downhill. That doesn't show that the step occurs, and the product may have lower forms.", "series": ["Core levels after a step on several surfaces: SiH₃(NiPr₂) dissociates at its bond to NiPr₂, changing the surface", "Core levels after a step on bare Al(111): SiH₃L dissociates at its bond to L, changing the ligand L"], "slab": "The slab was cut from the bulk crystal, with 4 atomic layers. The lowest 2 are held at the bulk's places. Here its cell has 64 Al, Si, 17 H, 6 C and N in all, on 1.10 nm², which makes 0.91 of the added species per nm².", "definition": "A binding energy is the energy that takes one electron out of that atom's core shell, with the other electrons relaxed and the nuclei held, as in the main line of an X-ray photoelectron spectrum (XPS). It counts from the Fermi level. For a shift from a gas, the clean face's work function is added. A shift is this line less the other, so that a positive one is a higher binding energy. Its initial-state part is the change in the depth of the shell's Kohn–Sham level without a hole, and its final-state part is the rest, which is negative where the hole is better screened. Satellites, multiplets and vibrations are left out.", "method": "Plane-wave PAW DFT in VASP 6.6.1, in r²SCAN, RPBE and PBEsol, all on that one structure, with a cutoff of 450 eV, real-space projectors, Gaussian smearing of 0.15 eV, a Γ-centred 3×3 mesh, and the Coulomb kernel cut off across the vacuum. The PAW files are Al_GW, Si_GW, H, C and N_GW. Each energy is the difference of two self-consistent total energies, with and without the hole (ΔSCF). The hole is spherical and has no spin, and the rest of the core is frozen. The runs have no spin. The electron goes to the Fermi level. Our own classical correction, for a charge and its mirror image with the calculated dipole, takes out the repulsion of the hole's periodic images. Charges are Bader's, from critic2, and count the hole's own. They're only a rough guide to a shift, since a hole makes its atom's basin swell, and the border between two atoms of one element moves easily. So a species' gain of Bader electrons overstates what the hole draws from the slab, most of all where its atom is bonded to the surface. A bond here is a distance within about 0.4 Å of the sum of two covalent radii. For H that is 0.3 Å, so a line's fragment may be named without an H that bridges to the surface.", "scale": "The calculation gives only differences, so each functional is made to match one measured line of each element, which no shift depends on: Si 2p3/2 at 107.1 eV in SiH4 gas (our estimate from the 107.3 eV that Ozaki et al., 2016 give for Si 2p, which we take for the doublet's centre); N 1s at 405.52 eV in NH3 gas (as given by Jana and Herbert, 2023); C 1s at 290.84 eV in CH4 gas (as given by Wang and Chong, 2025); Al 2p3/2 at 72.7 eV from the Fermi level in aluminium (as given by Preobrajenski et al., 2021).", "known_errors": "Our lab check was on faces of metals, clean and with atoms or small molecules. r²SCAN missed 19 measured shifts of the substrate's own top atoms by 0.07 eV on average, or 20% of their mean size (RPBE by 0.06 eV and PBEsol by 0.06 eV), and by 0.1 at most, and had the right sign in 15 of the 15 of 0.2 eV or more. It missed 34 binding energies by 0.20 eV on average, or 0.05% (RPBE by 0.26 eV and PBEsol by 0.27 eV), and by 0.7 at most. In a change of those from one species or surface to another it missed by 0.29 eV, or 23% of the changes' mean size. That met our own marks. It had no case like this one, with such a species on this sort of substrate, so these values' errors may be larger. On the molecules by which we chose the PAW files, r²SCAN's shifts differed on average from those of all-electron PySCF, whose whole core relaxes, by 0.18 eV for Si (7%; 6 molecules; 0.11 eV in the final-state part alone), 0.04 eV for N (1%; 8 molecules; 0.02 eV in the final-state part alone), 0.05 eV for C (1%; 10 molecules; 0.03 eV in the final-state part alone) and 0.15 eV for Al (6%; 6 molecules; 0.09 eV in the final-state part alone). In tests on Al, Cu or Ru, a line moved by 0.02 eV on average and 0.07 at most with the holes twice as far apart, at the same coverage (6 holes, in PBEsol); by 0.01 eV on average and 0.02 at most with a finer k-mesh (6 holes, in PBEsol); by 0.04 eV on average and 0.14 at most with a cutoff of 600 eV and exact projectors (6 holes, in r²SCAN). At the top of a tall species the holes' distance moved one by 0.11 eV. No thicker slab of a metal was tested. No shift of a surface species from a free molecule was checked against measurements, and such a one also has the error of the face's vacuum level. The lines are for this coverage, and include the field of the species in the other cells. In three PBEsol tests outside metals, a quarter of the coverage moved a line by 0.14 to 0.37 eV, or 14 to 27% of the species' change to the vacuum level. A line also depends on its structure: bonds 0.02 Å shorter moved one molecule's Hf 4f by 0.22 eV.", "substrate": {"about": "Its own lines are of a hole in a supercell of 64 atoms of the bulk crystal, at the slab's calculated lattice. The scales' crystals have lattices of their own, so even a pure metal's line can differ a little from the one that sets its scale.", "binding_energy_eV": {"Al 2p3/2": {"r²SCAN": 72.65, "RPBE": 72.64, "PBEsol": 72.64}}, "clean_face's_work_function_eV": {"r²SCAN": 4.07, "RPBE": 3.97, "PBEsol": 4.1}, "work_function_with_the_species_in_r²SCAN_eV": 4.04}, "lines": [{"line": "Si 2p3/2", "atom": "Si1", "which_is": "Si in SiH3, bonded to 3 H, and to Al of the surface", "atoms_like_it_with_itself": 1, "bond_lengths_ang": {"H": [1.49, 1.5, 1.5], "surface Al": [2.49]}, "height_over_the_clean_face's_outermost_heavy_atom_ang": 2.7, "binding_energy_eV": {"r²SCAN": 99.37, "RPBE": 99.44, "PBEsol": 99.49}, "shifts": [{"from": "free SiH3(NiPr2)'s Si bonded to 3 H and N", "eV": {"r²SCAN": -2.97, "RPBE": -2.94, "PBEsol": -2.8}, "initial-state_part_in_r²SCAN_eV": -0.16, "final-state_part_in_r²SCAN_eV": -2.81}], "in_r²SCAN": {"bader_charge_without_and_with_the_hole_e": [1.38, 0.78], "species'_gain_of_bader_electrons_with_the_hole": 0.62, "correction_for_the_hole's_images_already_included_eV": -0.02}}, {"line": "N 1s", "atom": "N2", "which_is": "N in C6H14N, bonded to 2 C, and to Al of the surface", "atoms_like_it_with_itself": 1, "bond_lengths_ang": {"C": [1.47, 1.47], "surface Al": [1.84]}, "height_over_the_clean_face's_outermost_heavy_atom_ang": 2.6, "binding_energy_eV": {"r²SCAN": 397.02, "RPBE": 397.07, "PBEsol": 397.27}, "shifts": [{"from": "free SiH3(NiPr2)'s N bonded to 2 C and Si", "eV": {"r²SCAN": -2.54, "RPBE": -2.55, "PBEsol": -2.44}, "initial-state_part_in_r²SCAN_eV": 0.04, "final-state_part_in_r²SCAN_eV": -2.58}], "in_r²SCAN": {"bader_charge_without_and_with_the_hole_e": [-1.47, -1.3], "species'_gain_of_bader_electrons_with_the_hole": 0.44, "correction_for_the_hole's_images_already_included_eV": -0.05}}, {"line": "C 1s", "atom": "C3", "which_is": "C in C6H14N, bonded to H, N and 2 C", "atoms_like_it_with_itself": 2, "bond_lengths_ang": {"H": [1.09], "N": [1.47], "C": [1.53, 1.53]}, "height_over_the_clean_face's_outermost_heavy_atom_ang": 3.6, "binding_energy_eV": {"r²SCAN": 285.47, "RPBE": 285.49, "PBEsol": 285.58}, "shifts": [{"from": "free SiH3(NiPr2)'s C bonded to H, N and 2 C", "eV": {"r²SCAN": -1.82, "RPBE": -1.83, "PBEsol": -1.75}, "initial-state_part_in_r²SCAN_eV": -0.04, "final-state_part_in_r²SCAN_eV": -1.78}], "in_r²SCAN": {"bader_charge_without_and_with_the_hole_e": [0.41, -0.69], "species'_gain_of_bader_electrons_with_the_hole": 0.42, "range_of_the_like_atoms'_initial-state_shifts_from_this_one_eV": [0.0, 0.17], "correction_for_the_hole's_images_already_included_eV": -0.11}}, {"line": "C 1s", "atom": "C4", "which_is": "C in C6H14N, bonded to 3 H and C", "atoms_like_it_with_itself": 4, "bond_lengths_ang": {"H": [1.09, 1.09, 1.09], "C": [1.53]}, "height_over_the_clean_face's_outermost_heavy_atom_ang": 3.9, "binding_energy_eV": {"r²SCAN": 284.61, "RPBE": 284.65, "PBEsol": 284.65}, "shifts": [{"from": "free SiH3(NiPr2)'s C bonded to 3 H and C", "eV": {"r²SCAN": -1.63, "RPBE": -1.65, "PBEsol": -1.59}, "initial-state_part_in_r²SCAN_eV": 0.07, "final-state_part_in_r²SCAN_eV": -1.7}], "in_r²SCAN": {"bader_charge_without_and_with_the_hole_e": [-0.01, -1.08], "species'_gain_of_bader_electrons_with_the_hole": 0.43, "range_of_the_like_atoms'_initial-state_shifts_from_this_one_eV": [-0.06, 0.04], "correction_for_the_hole's_images_already_included_eV": -0.13}}, {"line": "Al 2p3/2", "atom": "Al5", "which_is": "surface Al bonded to 6 Al, and to N of the species", "atoms_like_it_with_itself": 1, "bond_lengths_ang": {"Al": [2.88, 2.9, 2.9, 2.92, 2.93, 2.94], "species N": [1.84]}, "height_over_the_clean_face's_outermost_heavy_atom_ang": 0.7, "binding_energy_eV": {"r²SCAN": 72.69, "RPBE": 72.74, "PBEsol": 72.74}, "shifts": [{"from": "the substrate's own line", "eV": {"r²SCAN": 0.04, "RPBE": 0.1, "PBEsol": 0.1}, "initial-state_part_in_r²SCAN_eV": -0.08, "final-state_part_in_r²SCAN_eV": 0.12}], "in_r²SCAN": {"bader_charge_without_and_with_the_hole_e": [1.0, -0.02], "correction_for_the_hole's_images_already_included_eV": 0.0}}, {"line": "Al 2p3/2", "atom": "Al6", "which_is": "surface Al bonded to 9 Al, and to Si of the species", "atoms_like_it_with_itself": 1, "bond_lengths_ang": {"Al": "2.84 to 2.98", "species Si": [2.49]}, "height_over_the_clean_face's_outermost_heavy_atom_ang": 0.2, "binding_energy_eV": {"r²SCAN": 72.5, "RPBE": 72.55, "PBEsol": 72.57}, "shifts": [{"from": "the substrate's own line", "eV": {"r²SCAN": -0.15, "RPBE": -0.09, "PBEsol": -0.08}, "initial-state_part_in_r²SCAN_eV": -0.18, "final-state_part_in_r²SCAN_eV": 0.03}], "in_r²SCAN": {"bader_charge_without_and_with_the_hole_e": [0.63, -1.01], "correction_for_the_hole's_images_already_included_eV": 0.0}}], "agreement_of_the_functionals": {"shifts_whose_sign_they_agree_on": 4, "shifts_whose_sign_they_disagree_on": 0, "other_shifts_within_0.1_eV_of_zero_in_one_or_more": 2, "their_mean_span": "0.09 eV, or 6% of the shifts' mean size"}, "clean_face's_top_atoms'_binding_energies_in_r²SCAN_eV": ["Al bonded to 9 Al, 0.0 Å deep: 72.58", "Al bonded to 12 Al, 2.3 Å deep: 72.63"], "structure": {"about": "In Å, with z along the outward normal. The atoms with lines are numbered, and the rest of the species and the slab's nearest atoms follow.", "cell_ang": [[11.281, 0.0, 0.0], [-5.641, 9.77, 0.0], [0.0, 0.0, 22.0]], "atoms": ["Si1 0.00 0.00 0.00", "N2 -0.26 5.17 -0.13", "C3 0.77 5.12 0.91", "C4 -2.06 4.10 1.23", "Al5 -0.02 5.10 -1.95", "Al6 -0.04 0.21 -2.49", "H -0.27 -1.40 0.45", "H 1.32 0.38 0.60", "H -1.03 0.85 0.68", "C -1.86 6.63 1.13", "C -1.62 5.30 0.40", "C 1.52 3.79 0.94", "C 1.75 6.30 0.83", "H -1.26 6.70 2.04", "H -1.59 7.47 0.48", "H -2.91 6.73 1.41", "H -2.29 5.32 -0.48", "H -1.46 3.99 2.14", "H -1.96 3.18 0.65", "H -3.10 4.21 1.53", "H 0.26 5.21 1.88", "H 2.10 3.66 0.02", "H 0.82 2.96 1.01", "H 2.21 3.74 1.78", "H 1.22 7.25 0.81", "H 2.43 6.30 1.69", "H 2.37 6.23 -0.07", "Al -2.84 5.10 -2.78", "Al -1.46 -2.24 -2.75", "Al 1.38 -2.24 -2.74", "Al 2.80 0.21 -2.73", "Al 1.36 2.68 -2.74", "Al -2.88 0.22 -2.72", "Al -1.45 2.69 -2.73", "Al 2.74 5.10 -2.75", "Al 1.36 7.54 -2.76", "Al -1.43 7.53 -2.76", "Al -0.04 -1.38 -5.00", "Al 1.35 1.02 -5.00", "Al -1.43 1.02 -4.99", "Al -0.04 3.50 -5.01", "Al 1.34 5.90 -5.03", "Al -1.42 5.90 -5.03", "Al 4.20 2.66 -2.70"]}, "run_times": ["the ground state of a slab in VASP, in PBEsol and then RPBE and then r²SCAN (89 atoms): 814 s on 16 vCPUs (AMD EPYC).", "a core hole of a slab in VASP, in PBEsol and then RPBE and then r²SCAN, 6 runs (89 atoms): 471 to 1,075 s each on 16 vCPUs (AMD EPYC, Intel Xeon)."]}